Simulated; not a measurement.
{"formula": "Ag2GaAlS4", "space_group": "I-4", "property": "second-order optical susceptibility", "method": {"name": "r²SCAN perturbation theory to third order, for the electrons at low frequency with the ions held", "program": "The DFT code, with our own scripts for the figures over directions", "known_error": "In our tests on 17 crystals with gaps over 1.5 eV in r²SCAN, a main entry was typically 15% from the one measured with infrared light and at worst 3 times it, in NaNO₂, and small entries were far rougher."}, "notes": ["The response has local fields but no excitons, and keeps r²SCAN's own gap, which is about 2.0 eV on its k-mesh, though a mesh can miss the band edges.", "d is half of χ⁽²⁾, in Voigt's notation with x, y and z along a, b and c. Symmetry, and Kleinman's at low frequency, gives the entries that aren't listed, and all change sign in the inverted crystal.", "A powder's d is Kurtz and Perry's root mean square over orientations, which ignores phase matching. The largest d is a size, without its sign.", "Miller's ratio is the powder's d over the cube of the mean linear susceptibility.", "The remaining notes are on the crystal's structure and ground state.", "r²SCAN puts Cu's and Ag's filled d levels too high, so such a compound's gap is typically 0.6 to 1.1 eV too narrow, and can close."], "caution": "Some of these results are doubtful; see the notes after them.", "values": {"powder_d_pm_per_V": 8.39, "largest_d_with_pump_and_harmonic_polarised_alike_pm_per_V": 11.5, "light_polarised_for_that_d": "at θ = 55° from z and φ = −31° from x", "d_pm_per_V": {"d14": 8.79, "d31": -4.61}, "refractive_indices_for_light_polarised": {"across c": 2.415, "along c": 2.346}, "miller_ratio_pm_per_V": 0.08}, "structure": {"cell": {"a": 5.746, "c": 10.355}, "sites": [["Ag", "2a", 0, 0, 0], ["Ag", "2c", 0, 0.5, 0.25], ["Ga", "2b", 0, 0, 0.5], ["Al", "2d", 0, 0.5, 0.75], ["S", "8g", 0.2077, 0.2514, 0.6262]], "relaxed_in": "r²SCAN", "starting_structure": "a calculated one from the Open Quantum Materials Database"}, "ground_state": {"method": "r²SCAN", "program": "dft", "energy_above_hull_meV_per_atom": 1, "magnetic_order": "none"}, "notes_on_the_results": {"notes": ["The k-points, the basis and the real-space grids leave an error of up to about 7% of the largest entry of χ⁽²⁾. That is the program's own bound, whose part from the k-points was 2 to 25 times the true error in our tests."]}, "run_times": {"this_property": ["r²SCAN DFPT Raman tensors and χ⁽²⁾ with their ground state (8 atoms, 4×4×4 k-mesh, 6×6×6 k-mesh for the field's response in a reduced basis): 4.6 min on 16 vCPUs (Intel Xeon)."]}}